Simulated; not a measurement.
{"material": "amorphous Al₀.₈In₀.₂O₁.₅ on GaN", "family": "amorphous insulators on GaN and silicon carbide", "design": {"channel": "GaN", "host": "Al", "guest": "In", "share": 0.2, "nitrogen": 0}, "what": "one cell of amorphous Al₀.₈In₀.₂O₁.₅", "formula": "Al40In10O75", "method": "Quenched from the melt with the learned potential PET-MAD, which also gave the vibrations, and relaxed with its cell in r²SCAN (our DFT code). The gap with vibrations is from one snapshot, so its difference from the gap at rest is noisy. A gap is at Γ. It passes over one filled level for every 20 anions, and up to as many empty ones that are spread over fewer than ten atoms. Our DFT code is version 0.2.0, and VASP is version 6.6.1, in our patched build r10. PET-MAD gives forces in two ways, as the gradient of its energy and by a quicker direct prediction, which needn't agree with it. This cell was quenched with the gradient, and the glasses in the method's own check against measurements with the direct forces. The optical permittivity is from r²SCAN in VASP.", "check_against_measurements": {"summary": "Barriers for holes were compared with 18 photoemission values from three groups, mostly of simple oxides on GaN. A change of insulator within one group's values was 0.63 eV off, against 1.03 eV for predicting no change, but among the metal oxides alone it was hardly better than predicting no change. Barriers for electrons failed the same check (1.6 eV off, no better than no change), and oxynitrides, the interface's own dipole and the other properties are unchecked.", "properties": {"barrier for holes": {"bar": "missed, with an error in a change of 0.63 eV, where 0.5 was allowed and predicting no change gives 1.03", "least_change_taken_as_resolved": "0.65 eV"}}, "failed": {"barrier for electrons": "an error in a change of 1.63 eV, against a bar of 0.50 and 1.60 for predicting no change"}}, "known_limit": "Against 12 measured cases on GaN and SiC, ten of this method's conduction edges were within about 0.8 eV, as often high as low. MgO's was about 3 eV too low, and that of an oxide of Al and Ti 1.5 eV too high. So a change in the barrier for electrons between insulators was no better than predicting none.", "caveats": ["By our own rule, a cell is partly crystallised if its cations' strongest Bragg peak is over half a perfect crystal's. Glassy ones have 0.15 to 0.4 of it, and some lie between.", "The hybrid's gaps of these glasses can miss those of real films by about 2 eV either way. Silica's is 9.9 eV against a measured 8.9 (Afanas'ev and Stesmans, 2000), and MgO's barriers on GaN are 2.3 eV for holes and 0.1 for electrons, against a measured 1.2 and 2.8 (Supardan and colleagues, 2019)."], "quench_ps": 13.8, "partly_crystallised": false, "density_g_cm3": 3.841, "optical_permittivity_zz": 2.989, "gap_ev": {"r2scan": 2.982, "hse06": 4.059, "dielectric_dependent_pbe0": 5.643, "dielectric_dependent_pbe0_with_vibrations": 5.342}, "cations": {"Al": {"anions_around": 4.3, "median_bond_angstrom": 1.798}, "In": {"anions_around": 5.4, "median_bond_angstrom": 2.18}}, "largest_force_left_ev_angstrom": 0.019, "structure_from_learned_potential": {"lattice_angstrom": [[11.402, 0.0, 0.0], [0.0, 11.402, 0.0], [0.0, 0.0, 11.402]], "sites_fractional": [["O", 0.8731, 0.5447, 0.2581], ["O", 0.687, 0.7146, 0.2304], ["O", 0.0863, 0.3976, 0.1981], ["O", 0.7134, 0.45, 0.9758], ["Al", 0.8112, 0.1784, 0.3711], ["O", 0.4906, 0.3688, 0.4668], ["Al", 0.2229, 0.0459, 0.3459], ["O", 0.159, 0.9907, 0.4802], ["Al", 0.275, 0.4515, 0.6714], ["O", 0.2939, 0.4431, 0.9461], ["O", 0.5754, 0.7525, 0.4227], ["O", 0.3549, 0.8061, 0.5659], ["Al", 0.498, 0.7423, 0.5535], ["O", 0.9752, 0.6901, 0.7972], ["Al", 0.5319, 0.7523, 0.0056], ["O", 0.2827, 0.1847, 0.4387], ["Al", 0.6468, 0.3671, 0.4923], ["Al", 0.9702, 0.3334, 0.4873], ["Al", 0.1014, 0.239, 0.1671], ["Al", 0.4286, 0.2297, 0.4359], ["In", 0.3055, 0.8989, 0.9124], ["In", 0.6701, 0.9832, 0.0644], ["Al", 0.3423, 0.3011, 0.9862], ["Al", 0.1725, 0.4412, 0.062], ["O", 0.2323, 0.1269, 0.68], ["Al", 0.4155, 0.5094, 0.4523], ["In", 0.0645, 0.7773, 0.3767], ["O", 0.1737, 0.886, 0.2881], ["Al", 0.8542, 0.6882, 0.6937], ["O", 0.0486, 0.4592, 0.963], ["O", 0.9854, 0.1597, 0.0905], ["Al", 0.5583, 0.7976, 0.2703], ["O", 0.2205, 0.2857, 0.0768], ["O", 0.0574, 0.2149, 0.8223], ["In", 0.2452, 0.6916, 0.6547], ["O", 0.1491, 0.6748, 0.9316], ["Al", 0.8343, 0.2, 0.1084], ["Al", 0.0651, 0.57, 0.8536], ["O", 0.4619, 0.8107, 0.8802], ["O", 0.1356, 0.5415, 0.7151], ["O", 0.2382, 0.5731, 0.1227], ["O", 0.4855, 0.329, 0.0437], ["Al", 0.8995, 0.9768, 0.7514], ["Al", 0.0554, 0.7975, 0.8751], ["O", 0.4034, 0.7444, 0.2552], ["O", 0.3585, 0.9939, 0.2746], ["O", 0.5961, 0.2449, 0.8419], ["O", 0.482, 0.1968, 0.2975], ["O", 0.7557, 0.5894, 0.7707], ["O", 0.901, 0.0569, 0.4083], ["O", 0.8136, 0.8511, 0.7174], ["Al", 0.3073, 0.8583, 0.2179], ["In", 0.788, 0.9408, 0.3174], ["O", 0.6615, 0.4148, 0.6416], ["O", 0.7802, 0.7176, 0.5534], ["O", 0.1356, 0.1282, 0.259], ["O", 0.8343, 0.1206, 0.7702], ["O", 0.0774, 0.654, 0.2386], ["O", 0.3525, 0.5802, 0.7582], ["In", 0.8501, 0.7238, 0.1335], ["O", 0.7747, 0.1247, 0.2334], ["Al", 0.8832, 0.4349, 0.9869], ["Al", 0.5514, 0.2564, 0.1681], ["In", 0.4493, 0.1825, 0.7314], ["O", 0.7173, 0.4662, 0.4009], ["Al", 0.9268, 0.2504, 0.7614], ["O", 0.2859, 0.5357, 0.5354], ["O", 0.7106, 0.9706, 0.5047], ["Al", 0.6932, 0.1194, 0.8441], ["O", 0.5292, 0.4878, 0.8502], ["O", 0.9984, 0.9919, 0.6411], ["O", 0.4118, 0.5174, 0.302], ["O", 0.8845, 0.3112, 0.3576], ["O", 0.6673, 0.3344, 0.2152], ["O", 0.0498, 0.2023, 0.5026], ["O", 0.409, 0.3666, 0.6863], ["In", 0.0121, 0.9881, 0.045], ["O", 0.6017, 0.9513, 0.2988], ["Al", 0.025, 0.5121, 0.2823], ["Al", 0.7169, 0.8503, 0.5971], ["Al", 0.6324, 0.0926, 0.5548], ["Al", 0.4971, 0.0499, 0.2462], ["O", 0.5317, 0.8591, 0.1155], ["O", 0.8673, 0.3511, 0.1174], ["O", 0.2635, 0.8172, 0.0771], ["Al", 0.1486, 0.7038, 0.0907], ["Al", 0.3781, 0.6042, 0.1844], ["O", 0.0363, 0.4689, 0.438], ["Al", 0.7915, 0.4092, 0.2601], ["O", 0.6982, 0.2147, 0.4764], ["O", 0.8726, 0.5953, 0.0006], ["Al", 0.1917, 0.2184, 0.5602], ["O", 0.0264, 0.8027, 0.0541], ["O", 0.6376, 0.9758, 0.889], ["O", 0.6159, 0.0671, 0.7055], ["Al", 0.1877, 0.1451, 0.8352], ["Al", 0.8109, 0.4514, 0.6981], ["O", 0.8912, 0.3251, 0.6218], ["Al", 0.3948, 0.5514, 0.9053], ["O", 0.8694, 0.3797, 0.8324], ["O", 0.1716, 0.3541, 0.6166], ["In", 0.2604, 0.9536, 0.6338], ["O", 0.5765, 0.8255, 0.6602], ["O", 0.4465, 0.6234, 0.0375], ["In", 0.7472, 0.6465, 0.3909], ["O", 0.3996, 0.9924, 0.7632], ["Al", 0.5932, 0.3696, 0.9317], ["O", 0.1892, 0.8353, 0.7704], ["O", 0.4842, 0.1366, 0.5442], ["O", 0.9708, 0.9281, 0.8771], ["Al", 0.7345, 0.5959, 0.9227], ["O", 0.3286, 0.205, 0.8718], ["O", 0.0948, 0.6965, 0.5357], ["Al", 0.0161, 0.0521, 0.5078], ["Al", 0.0578, 0.5485, 0.572], ["O", 0.5046, 0.5844, 0.5696], ["O", 0.5421, 0.1083, 0.1121], ["O", 0.9135, 0.5502, 0.6271], ["Al", 0.5395, 0.9195, 0.7819], ["O", 0.6757, 0.7216, 0.9766], ["O", 0.1806, 0.0272, 0.9404], ["O", 0.8866, 0.787, 0.335], ["O", 0.828, 0.9141, 0.1293], ["O", 0.7547, 0.1435, 0.992], ["Al", 0.5216, 0.4794, 0.6916]]}, "structure_after_r2scan": {"lattice_angstrom": [[11.558, -0.008, 0.066], [-0.008, 11.392, 0.067], [0.066, 0.067, 11.254]], "sites_fractional": [["O", 0.8727, 0.5441, 0.2581], ["O", 0.691, 0.7176, 0.2306], ["O", 0.0828, 0.397, 0.1989], ["O", 0.7112, 0.4495, 0.9763], ["Al", 0.8116, 0.1771, 0.3721], ["O", 0.4942, 0.3681, 0.4674], ["Al", 0.2262, 0.0464, 0.3444], ["O", 0.1619, 0.993, 0.4808], ["Al", 0.2785, 0.4521, 0.6701], ["O", 0.2941, 0.4434, 0.9489], ["O", 0.5743, 0.7498, 0.4223], ["O", 0.3582, 0.8066, 0.5662], ["Al", 0.4991, 0.7417, 0.5562], ["O", 0.9759, 0.6917, 0.7964], ["Al", 0.5289, 0.7528, 0.0026], ["O", 0.2848, 0.1851, 0.4383], ["Al", 0.6477, 0.3654, 0.492], ["Al", 0.9697, 0.3322, 0.4863], ["Al", 0.0986, 0.2389, 0.1694], ["Al", 0.4287, 0.2308, 0.4367], ["In", 0.3034, 0.8986, 0.9106], ["In", 0.6722, 0.9796, 0.0672], ["Al", 0.3408, 0.3012, 0.9896], ["Al", 0.1713, 0.4419, 0.063], ["O", 0.2287, 0.1237, 0.6813], ["Al", 0.4209, 0.5094, 0.4514], ["In", 0.0634, 0.7796, 0.3734], ["O", 0.1772, 0.8859, 0.2876], ["Al", 0.8534, 0.6897, 0.6963], ["O", 0.0474, 0.4626, 0.9648], ["O", 0.9849, 0.1598, 0.0928], ["Al", 0.5592, 0.7955, 0.2687], ["O", 0.2177, 0.2855, 0.0788], ["O", 0.0546, 0.2119, 0.8228], ["In", 0.2438, 0.6915, 0.6511], ["O", 0.1491, 0.6748, 0.9294], ["Al", 0.8353, 0.1983, 0.1067], ["Al", 0.066, 0.5715, 0.8514], ["O", 0.4587, 0.8125, 0.8781], ["O", 0.1335, 0.5412, 0.7112], ["O", 0.2368, 0.5727, 0.1266], ["O", 0.4831, 0.3283, 0.0451], ["Al", 0.8974, 0.9764, 0.7497], ["Al", 0.0556, 0.7993, 0.8742], ["O", 0.4034, 0.742, 0.2572], ["O", 0.3599, 0.9937, 0.2729], ["O", 0.5962, 0.2456, 0.843], ["O", 0.4829, 0.1951, 0.2982], ["O", 0.7566, 0.5882, 0.7722], ["O", 0.9035, 0.0573, 0.4053], ["O", 0.8099, 0.8508, 0.7224], ["Al", 0.3101, 0.8568, 0.2181], ["In", 0.7884, 0.9402, 0.3185], ["O", 0.6643, 0.4131, 0.6424], ["O", 0.7799, 0.7206, 0.5546], ["O", 0.1349, 0.128, 0.2619], ["O", 0.8332, 0.1203, 0.7675], ["O", 0.0708, 0.6554, 0.2336], ["O", 0.3469, 0.5805, 0.7584], ["In", 0.8584, 0.7227, 0.1395], ["O", 0.7735, 0.1248, 0.2339], ["Al", 0.882, 0.4369, 0.9874], ["Al", 0.5533, 0.2562, 0.1688], ["In", 0.4493, 0.184, 0.7347], ["O", 0.7173, 0.4666, 0.4006], ["Al", 0.9257, 0.2497, 0.7633], ["O", 0.2924, 0.5371, 0.5329], ["O", 0.7095, 0.9712, 0.5035], ["Al", 0.6927, 0.1196, 0.844], ["O", 0.5273, 0.489, 0.8501], ["O", 0.9908, 0.9836, 0.6333], ["O", 0.4157, 0.5135, 0.2992], ["O", 0.8833, 0.3107, 0.3581], ["O", 0.6652, 0.3367, 0.2165], ["O", 0.0511, 0.2031, 0.5044], ["O", 0.4121, 0.3674, 0.6876], ["In", 0.0118, 0.9896, 0.0431], ["O", 0.603, 0.9496, 0.2963], ["Al", 0.0221, 0.5123, 0.2817], ["Al", 0.7166, 0.8517, 0.6003], ["Al", 0.6302, 0.092, 0.5538], ["Al", 0.4985, 0.0487, 0.2464], ["O", 0.5306, 0.857, 0.115], ["O", 0.8647, 0.35, 0.1174], ["O", 0.2654, 0.8148, 0.0772], ["Al", 0.1497, 0.7039, 0.0893], ["Al", 0.3765, 0.6032, 0.1841], ["O", 0.0356, 0.4685, 0.4387], ["Al", 0.7899, 0.4092, 0.2591], ["O", 0.6979, 0.214, 0.4767], ["O", 0.8676, 0.5964, 0.0032], ["Al", 0.192, 0.2173, 0.5602], ["O", 0.0307, 0.8046, 0.0509], ["O", 0.6347, 0.9768, 0.8915], ["O", 0.6158, 0.0673, 0.706], ["Al", 0.1856, 0.1463, 0.8363], ["Al", 0.8114, 0.4516, 0.6988], ["O", 0.8922, 0.3261, 0.6227], ["Al", 0.3934, 0.5517, 0.904], ["O", 0.8705, 0.3797, 0.8341], ["O", 0.1804, 0.3512, 0.6197], ["In", 0.2663, 0.9545, 0.6319], ["O", 0.5764, 0.8267, 0.661], ["O", 0.4438, 0.6238, 0.0361], ["In", 0.7448, 0.6465, 0.3936], ["O", 0.4012, 0.9958, 0.7627], ["Al", 0.5917, 0.3708, 0.9328], ["O", 0.1895, 0.8369, 0.768], ["O", 0.4837, 0.1358, 0.5453], ["O", 0.9719, 0.9301, 0.8744], ["Al", 0.7319, 0.5967, 0.9259], ["O", 0.325, 0.2067, 0.8732], ["O", 0.0968, 0.6961, 0.5313], ["Al", 0.0184, 0.0521, 0.5037], ["Al", 0.0536, 0.5513, 0.5716], ["O", 0.5078, 0.5833, 0.5717], ["O", 0.5469, 0.1088, 0.1118], ["O", 0.9113, 0.553, 0.6261], ["Al", 0.539, 0.9222, 0.7829], ["O", 0.6694, 0.7223, 0.9709], ["O", 0.1801, 0.0268, 0.9424], ["O", 0.8885, 0.7874, 0.3347], ["O", 0.8312, 0.9134, 0.1283], ["O", 0.7577, 0.1414, 0.9904], ["Al", 0.5257, 0.4759, 0.6911]]}, "run_times": ["r²SCAN and HSE06 on the channel's crystal in our DFT code (4 atoms): 11 s on 16 vCPUs (Intel Xeon).", "melt and quench of the insulator on the channel with PET-MAD, 10 runs (302 atoms): 813 to 5,511 s each on 16 vCPUs (AMD EPYC, Intel Xeon).", "r²SCAN relaxation of the stack in our DFT code, 10 runs (392 atoms): 219 to 1,304 s each on 16 vCPUs (AMD EPYC, Intel Xeon).", "melt, quench and vibrations of the glass with PET-MAD, on its energy's gradient, 6 runs (125 atoms): 5,043 to 5,332 s each on 4 vCPUs (AMD EPYC).", "r²SCAN relaxation of the glass in our DFT code, 6 runs (125 atoms): 75 to 488 s each on 16 vCPUs (AMD EPYC, Intel Xeon).", "levels of the glass in our DFT code, once with HSE06 and twice with dielectric-dependent PBE0, 6 runs (125 atoms): 154 to 450 s each on 16 vCPUs (AMD EPYC, Intel Xeon)."]}